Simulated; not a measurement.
{"material": "ZrAg on β-Ga₂O₃(100)", "family": "contacts to zinc oxide and gallium oxide", "design": {"semiconductor": "beta-Ga2O3", "face": "(100)", "contact": "ZrAg"}, "name": "ZrAg on β-Ga₂O₃(100)", "semiconductor": "beta-Ga2O3", "semiconductor_face": "(100)", "contact": "ZrAg", "contact_structure": "relaxed from COD 1509569", "contact_space_group": "P4/nmm", "spin": "none, so any magnetic order is left out", "terminating_element": null, "segregated_element": null, "method": "Periodic cells of alternating semiconductor and contact, each with two interfaces and its own orientation of the contact, which takes the strain. The learned potential PET-MAD chose each cell's endings and arrangement. The DFT code then relaxed all but the semiconductor's middle in r²SCAN (PAW, 480 eV). A barrier joins r²SCAN's Fermi level to the bulk's HSE06 band edges through the electrostatic potential in that middle. It and the interface energy are means of the cell's two interfaces. The interface energy is against the bulk semiconductor and the strained contact, whose strain energy is the learned potential's, at the chemical potentials given, which are in the middle of any range that is left free, and against the pure element for any added atoms. That with no reservoir has each cell at the potentials that favour it least, of those that the two crystals allow. A relaxation has settled once its forces are under 0.12 eV/Å and the next step promises under 0.03 eV, or once they are under 0.35 eV/Å and two steps have gained under 0.03 eV.", "check_against_measurements": {"summary": "This method failed its comparison with measurements on such contacts. Against published electron barriers of 28 contacts on ZnO and β-Ga₂O₃, it was 0.57 eV off (root mean square), and 0.28 eV too low on average. The difference between two contacts was 0.75 eV off, which is worse than the 0.25 eV of predicting none, as it makes barriers vary with the metal far more than measured ones do. Compounds and interface energies are unchecked. That comparison came before the search was made to favour stoichiometric faces, and a rerun of most of its cases was still worse than predicting none. The calculated gaps of ZnO and β-Ga₂O₃ are only 2.50 and 4.19 eV, against a measured 3.35 (as quoted in Allen's thesis, University of Canterbury, 2008) and 4.88 (as quoted by Mock et al., Physical Review B 96, 245205, 2017), so hole barriers are probably too low. So these values are this method's, and aren't known to be a real contact's.", "properties": {}}, "notes": ["every interface is clean and at 0 K; the search lets the outer 3 to 4 Å of each crystal mix, which for a reactive metal can take up most or all of the contact, as that may be only 11 Å thick", "the search is short and can miss the lowest arrangement, and the barriers have no image lowering or band bending", "the k-mesh is shifted to leave out the zone's centre, so states at a band's very edge aren't sampled; a negative barrier means that the Fermi level lies in the band, and its size is rough", "in choosing the cells, any more or less O than a stoichiometric face has was priced at whichever end of the semiconductor's range of chemical potentials favours it least"], "caution": "Some of these results are doubtful; see the notes after them.", "electron_barrier_eV": 0.02, "hole_barrier_eV": 4.17, "hse06_band_gap_eV": 4.19, "interface_energy_J_per_m2": -2.29, "interface_energy_with_no_reservoir_J_per_m2": -1.47, "values_are": "means over the cells", "cells_without_a_result": 0, "barrier_standard_error_eV": 0.27, "barrier_standard_error_is": "from the 0.27 eV by which such a contact's cells usually scatter", "chemical_potentials_against_the_elements_eV": {"Ga": -2.61, "O": -1.74, "Zr": -0.13, "Ag": -0.13}, "cells": [{"contact_face": "(100)", "contact_strains_percent": [6.1, -3.6], "area_angstrom2": 70.6, "formula": "Ag25Ga72O112Zr27", "electron_barrier_eV": 0.02, "hole_barrier_eV": 4.17, "interface_energy_J_per_m2": -2.29, "rough_electron_barriers_at_the_semiconductors_upper_and_lower_faces_from_the_field_in_its_middle_eV": [-0.12, 0.16], "k_mesh": [4, 4, 1], "largest_force_eV_per_angstrom": 0.101, "relaxation_settled": true, "thickest_mixed_layer_angstrom": 2.6, "contact_atoms": 52, "contact_atoms_over_3.6_angstrom_from_the_semiconductors": 20, "structure_from_the_learned_potential": {"lattice_angstrom": [[3.038, 5.808, 0.0], [-9.115, 5.808, 0.0], [2.528, -1.263, 43.062]], "species": ["Ag", "Ag", "Zr", "Ag", "Zr", "Ag", "Ag", "Ag", "Ga", "Ag", "Zr", "Ga", "Ga", "Ga", "O", "Zr", "Zr", "Zr", "O", "Zr", "O", "O", "O", "O", "O", "O", "O", "O", "O", "O", "O", "O", "O", "Ga", "O", "Ga", "Ga", "Ga", "Ga", "Ga", "Ga", "Ga", "O", "O", "O", "O", "O", "O", "O", "O", "Ga", "Ga", "Ga", "Ga", "Ga", "Ga", "Ga", "Ga", "O", "O", "O", "O", "O", "O", "O", "O", "O", "O", "O", "O", "O", "O", "O", "O", "Ga", "Ga", "Ga", "Ga", "Ga", "Ga", "Ga", "Ga", "O", "O", "O", "O", "O", "O", "O", "O", "Ga", "Ga", "Ga", "Ga", "Ga", "Ga", "Ga", "Ga", "O", "O", "O", "O", "O", "O", "O", "O", "O", "O", "O", "O", "O", "O", "O", "O", "Ga", "Ga", "Ga", "Ga", "Ga", "Ga", "Ga", "Ga", "O", "O", "O", "O", "O", "O", "O", "O", "Ga", "Ga", "Ga", "Ga", "Ga", "Ga", "Ga", "Ga", "O", "O", "O", "O", "O", "O", "O", "O", "O", "O", "O", "O", "O", "O", "O", "O", "Ga", "Ga", "Ga", "Ga", "Ga", "Ga", "Ga", "Ga", "O", "O", "O", "O", "O", "O", "O", "O", "Ga", "Ga", "Ga", "Ga", "Ga", "Ga", "Ga", "O", "Ga", "O", "O", "O", "O", "O", "O", "O", "O", "O", "O", "O", "O", "O", "O", "Ga", "Zr", "Zr", "Zr", "Zr", "Zr", "Ga", "O", "Ag", "Ga", "Ag", "Ag", "Ga", "Ag", "Zr", "Ag", "Zr", "Ag", "Zr", "Zr", "Zr", "Zr", "Ag", "Ag", "Ag", "Zr", "Zr", "Zr", "Ag", "Ag", "Ag", "Zr", "Zr", "Zr", "Ag", "Ag", "Ag", "Zr", "Zr", "Zr", "Ag", "Ag", "Ag"], "cartesian_positions_angstrom": [[-0.776, 6.827, -17.647], [0.418, 1.916, -17.548], [1.98, 5.202, -17.447], [-2.656, 3.717, -17.474], [-4.068, 8.82, -17.052], [-5.469, 5.939, -17.052], [-0.365, 4.302, -16.096], [-6.766, 8.625, -15.908], [-4.667, 2.967, -15.85], [-7.95, 5.533, -15.773], [-2.823, 6.095, -15.695], [-1.414, 1.811, -15.722], [-4.571, 8.566, -14.187], [-0.303, 7.289, -14.187], [-3.026, 5.425, -13.822], [1.693, 4.607, -13.394], [-1.482, 4.048, -13.363], [-4.834, 4.374, -13.205], [-5.965, 5.962, -13.431], [-7.536, 7.096, -13.104], [-0.09, 5.665, -13.178], [-6.138, 8.764, -12.918], [-3.186, 8.787, -12.906], [0.03, 0.097, -13.042], [0.239, 3.002, -12.866], [-3.141, 2.929, -12.812], [-1.514, 4.254, -11.128], [-4.57, 4.32, -11.112], [1.567, 4.28, -11.071], [-7.56, 7.36, -11.017], [-4.616, 7.399, -10.963], [-1.579, 7.436, -10.939], [-1.482, 1.655, -10.939], [-3.131, 8.605, -10.87], [-4.519, 10.03, -10.902], [-5.979, 8.789, -10.826], [-3.068, 2.75, -10.827], [-0.003, 2.922, -10.799], [-1.53, 5.818, -10.059], [1.537, 5.857, -10.028], [-4.567, 5.845, -9.995], [-7.579, 5.763, -9.931], [-0.004, 5.823, -9.044], [-3.034, 5.79, -9.017], [-0.004, 0.077, -8.981], [-6.058, 5.863, -8.955], [-3.042, 2.932, -8.934], [0.022, 2.938, -8.918], [-6.099, 8.72, -8.912], [-3.039, 8.711, -8.925], [-4.558, 8.726, -7.865], [-1.521, 2.93, -7.866], [-4.565, 2.921, -7.868], [1.524, 2.932, -7.825], [-0.005, 5.752, -7.05], [-3.036, 5.737, -7.04], [-6.08, 11.556, -7.024], [-6.069, 5.731, -7.013], [-4.563, 10.343, -7.01], [-1.513, 4.534, -7.003], [1.514, 4.549, -6.99], [-4.55, 4.523, -6.987], [-1.525, 1.346, -6.912], [-1.514, 7.141, -6.912], [-4.551, 7.144, -6.898], [-7.599, 7.149, -6.888], [-3.035, 5.96, -5.069], [0.001, 5.962, -5.07], [-6.077, 5.96, -5.062], [-0.002, 0.154, -5.064], [-3.038, 8.578, -4.931], [-3.038, 2.77, -4.931], [-6.076, 8.578, -4.931], [0.0, 2.77, -4.931], [-1.519, 7.369, -4.864], [-1.519, 1.561, -4.864], [-4.557, 7.369, -4.864], [-7.596, 7.369, -4.864], [-3.038, 4.38, -4.054], [0.0, 4.38, -4.054], [-6.076, 4.38, -4.054], [-6.076, 10.188, -4.054], [-1.519, 4.423, -3.02], [1.519, 4.423, -3.02], [-4.557, 4.423, -3.02], [-4.557, 10.231, -3.02], [-1.519, 7.234, -2.931], [-1.519, 1.426, -2.931], [-4.557, 7.234, -2.931], [-7.596, 7.234, -2.931], [0.0, 7.276, -1.897], [0.0, 1.469, -1.897], [-3.038, 7.276, -1.897], [-6.076, 7.276, -1.897], [-1.519, 4.288, -1.087], [1.519, 4.288, -1.087], [-4.557, 4.288, -1.087], [-4.557, 10.096, -1.087], [0.0, 3.079, -1.02], [-6.076, 8.886, -1.02], [-3.038, 3.079, -1.02], [-3.038, 8.886, -1.02], [0.0, 5.69, -0.913], [-6.076, 11.498, -0.913], [-3.038, 5.69, -0.913], [-6.076, 5.69, -0.913], [-1.519, 4.504, 0.913], [1.519, 4.504, 0.913], [-4.557, 4.504, 0.913], [-4.557, 10.312, 0.913], [-1.519, 7.116, 1.02], [-1.519, 1.308, 1.02], [-4.557, 7.116, 1.02], [-7.596, 7.116, 1.02], [0.0, 5.907, 1.087], [0.0, 0.099, 1.087], [-3.038, 5.907, 1.087], [-6.076, 5.907, 1.087], [-1.519, 2.918, 1.897], [1.519, 2.918, 1.897], [-4.557, 2.918, 1.897], [-4.557, 8.726, 1.897], [0.0, 2.961, 2.931], [-6.076, 8.769, 2.931], [-3.038, 2.961, 2.931], [-3.038, 8.769, 2.931], [0.0, 5.772, 3.02], [-6.076, 11.58, 3.02], [-3.038, 5.772, 3.02], [-6.076, 5.772, 3.02], [1.519, 5.814, 4.054], [-7.596, 5.814, 4.054], [-1.519, 5.814, 4.054], [-4.557, 5.814, 4.054], [0.0, 2.826, 4.864], [-6.076, 8.634, 4.864], [-3.038, 2.826, 4.864], [-3.038, 8.634, 4.864], [-7.596, 7.424, 4.931], [-4.557, 7.424, 4.931], [-1.519, 1.616, 4.931], [-1.519, 7.424, 4.931], [1.519, 4.236, 5.077], [-4.552, 10.043, 5.076], [-1.522, 4.233, 5.074], [-4.559, 4.23, 5.072], [-6.058, 8.858, 6.905], [-0.003, 3.056, 6.913], [-3.052, 3.043, 6.917], [-3.041, 8.848, 6.919], [-3.058, 5.657, 6.993], [-6.069, 5.647, 7.003], [-6.065, 11.456, 7.002], [-0.005, 5.651, 7.026], [-1.533, 4.454, 7.029], [1.525, 4.453, 7.036], [-4.562, 4.435, 7.041], [-4.55, 10.252, 7.051], [-6.048, 7.265, 7.828], [-0.014, 1.459, 7.832], [-3.035, 7.257, 7.855], [-0.012, 7.269, 7.87], [-7.578, 7.275, 8.863], [-1.522, 1.438, 8.915], [-4.549, 7.28, 8.943], [-1.538, 7.252, 8.943], [-1.558, 4.376, 8.987], [1.559, 4.357, 9.007], [-4.581, 4.35, 9.025], [-4.54, 10.153, 9.052], [-0.005, 4.384, 9.938], [-3.059, 4.331, 10.037], [-6.063, 10.252, 10.065], [-6.068, 4.352, 10.078], [-7.636, 7.412, 10.716], [-4.55, 7.273, 10.827], [-1.504, 1.614, 10.828], [-0.024, 2.819, 10.873], [-1.488, 7.243, 10.85], [-3.063, 2.715, 10.923], [-6.052, 8.631, 11.022], [0.023, 0.226, 11.044], [-6.082, 5.952, 11.08], [-2.992, 8.557, 11.102], [-0.025, 5.869, 11.076], [-3.057, 5.87, 11.119], [-7.579, 7.398, 12.631], [-4.537, 7.373, 12.808], [-1.584, 1.425, 12.85], [1.786, 4.576, 12.884], [-4.77, 4.402, 12.935], [-1.549, 7.031, 12.892], [-4.572, 10.12, 13.017], [-6.137, 5.765, 13.095], [0.092, 5.687, 13.259], [-6.22, 8.747, 13.378], [0.11, 0.346, 13.393], [-2.895, 8.636, 13.434], [-3.155, 5.576, 13.48], [-1.552, 3.323, 13.994], [-3.048, 7.138, 14.883], [-6.432, 6.526, 15.505], [0.322, 2.672, 15.514], [-4.795, 9.803, 15.772], [1.768, 5.129, 15.758], [-3.143, 3.976, 15.892], [-2.098, 1.766, 16.591], [-3.715, 6.986, 16.746], [-5.402, 4.195, 16.89], [-0.75, 4.969, 17.047], [-8.411, 6.236, 17.384], [-6.856, 8.715, 17.38], [-4.418, 9.58, 18.88], [1.517, 5.664, 18.96], [-1.31, 7.682, 18.663], [-5.961, 6.375, 18.752], [-0.227, 2.702, 18.836], [-3.138, 4.711, 18.614], [-3.801, 6.954, 20.479], [-6.928, 8.855, 20.615], [-0.957, 5.052, 20.536], [-5.121, 4.125, 20.488], [-8.254, 6.181, 20.541], [-2.318, 2.363, 20.572], [-4.371, 9.549, 22.25], [1.545, 5.761, 22.21], [-1.44, 7.639, 22.307], [-5.987, 6.404, 22.237], [-0.191, 2.72, 22.342], [-3.136, 4.633, 22.347], [-3.832, 6.963, 24.018], [-6.9, 8.851, 23.852], [-0.854, 5.081, 24.041], [-5.125, 4.07, 24.206], [-8.283, 6.176, 23.759], [-2.394, 2.336, 24.119]]}, "structure_relaxed_in_r2scan": {"lattice_angstrom": [[3.038, 5.808, 0.0], [-9.115, 5.808, 0.0], [2.513, -1.247, 43.081]], "species": ["Ag", "Ag", "Zr", "Ag", "Zr", "Ag", "Ag", "Ag", "Ga", "Ag", "Zr", "Ga", "Ga", "Ga", "O", "Zr", "Zr", "Zr", "O", "Zr", "O", "O", "O", "O", "O", "O", "O", "O", "O", "O", "O", "O", "O", "Ga", "O", "Ga", "Ga", "Ga", "Ga", "Ga", "Ga", "Ga", "O", "O", "O", "O", "O", "O", "O", "O", "Ga", "Ga", "Ga", "Ga", "Ga", "Ga", "Ga", "Ga", "O", "O", "O", "O", "O", "O", "O", "O", "O", "O", "O", "O", "O", "O", "O", "O", "Ga", "Ga", "Ga", "Ga", "Ga", "Ga", "Ga", "Ga", "O", "O", "O", "O", "O", "O", "O", "O", "Ga", "Ga", "Ga", "Ga", "Ga", "Ga", "Ga", "Ga", "O", "O", "O", "O", "O", "O", "O", "O", "O", "O", "O", "O", "O", "O", "O", "O", "Ga", "Ga", "Ga", "Ga", "Ga", "Ga", "Ga", "Ga", "O", "O", "O", "O", "O", "O", "O", "O", "Ga", "Ga", "Ga", "Ga", "Ga", "Ga", "Ga", "Ga", "O", "O", "O", "O", "O", "O", "O", "O", "O", "O", "O", "O", "O", "O", "O", "O", "Ga", "Ga", "Ga", "Ga", "Ga", "Ga", "Ga", "Ga", "O", "O", "O", "O", "O", "O", "O", "O", "Ga", "Ga", "Ga", "Ga", "Ga", "Ga", "Ga", "O", "Ga", "O", "O", "O", "O", "O", "O", "O", "O", "O", "O", "O", "O", "O", "O", "Ga", "Zr", "Zr", "Zr", "Zr", "Zr", "Ga", "O", "Ag", "Ga", "Ag", "Ag", "Ga", "Ag", "Zr", "Ag", "Zr", "Ag", "Zr", "Zr", "Zr", "Zr", "Ag", "Ag", "Ag", "Zr", "Zr", "Zr", "Ag", "Ag", "Ag", "Zr", "Zr", "Zr", "Ag", "Ag", "Ag", "Zr", "Zr", "Zr", "Ag", "Ag", "Ag"], "cartesian_positions_angstrom": [[-0.729, 6.872, -17.665], [0.47, 1.918, -17.392], [1.982, 5.293, -17.468], [-2.615, 3.781, -17.474], [-3.99, 8.704, -17.138], [-5.402, 5.864, -17.073], [-0.291, 4.379, -16.043], [-6.671, 8.805, -15.867], [-4.612, 3.076, -15.84], [-7.875, 5.394, -15.781], [-2.717, 6.138, -15.674], [-1.548, 1.931, -15.74], [-4.458, 8.525, -14.244], [-0.306, 7.258, -14.125], [-3.021, 5.443, -13.789], [1.701, 4.676, -13.241], [-1.49, 4.046, -13.367], [-4.804, 4.434, -13.196], [-5.998, 5.977, -13.311], [-7.561, 7.144, -13.24], [-0.098, 5.641, -13.053], [-6.174, 8.775, -12.903], [-3.169, 8.819, -12.886], [0.045, 0.139, -12.889], [0.206, 3.002, -12.809], [-3.148, 2.94, -12.765], [-1.54, 4.234, -11.061], [-4.581, 4.306, -11.058], [1.557, 4.275, -11.003], [-7.558, 7.375, -11.022], [-4.6, 7.387, -10.922], [-1.582, 7.439, -10.882], [-1.508, 1.646, -10.868], [-3.128, 8.618, -10.896], [-4.544, 9.994, -10.844], [-5.995, 8.734, -10.851], [-3.077, 2.78, -10.82], [-0.01, 2.885, -10.809], [-1.537, 5.81, -10.046], [1.527, 5.848, -9.984], [-4.574, 5.832, -9.972], [-7.59, 5.782, -9.984], [-0.019, 5.816, -8.995], [-3.038, 5.788, -8.976], [0.007, 0.072, -8.958], [-6.084, 5.853, -8.942], [-3.05, 2.928, -8.897], [0.014, 2.932, -8.898], [-6.104, 8.707, -8.895], [-3.041, 8.707, -8.9], [-4.563, 8.734, -7.878], [-1.524, 2.932, -7.866], [-4.575, 2.921, -7.861], [1.521, 2.929, -7.832], [-0.009, 5.744, -7.044], [-3.042, 5.732, -7.036], [-6.077, 11.548, -7.027], [-6.077, 5.729, -7.02], [-4.567, 10.334, -6.962], [-1.518, 4.525, -6.958], [1.513, 4.541, -6.962], [-4.56, 4.521, -6.952], [-1.524, 1.345, -6.883], [-1.518, 7.139, -6.876], [-4.558, 7.146, -6.875], [-7.603, 7.148, -6.859], [-3.039, 5.967, -5.038], [0.001, 5.968, -5.039], [-6.08, 5.967, -5.034], [-0.005, 0.16, -5.035], [-3.038, 8.578, -4.931], [-3.038, 2.77, -4.931], [-6.076, 8.578, -4.931], [0.0, 2.77, -4.931], [-1.519, 7.369, -4.864], [-1.519, 1.561, -4.864], [-4.557, 7.369, -4.864], [-7.596, 7.369, -4.864], [-3.038, 4.38, -4.054], [0.0, 4.38, -4.054], [-6.076, 4.38, -4.054], [-6.076, 10.188, -4.054], [-1.519, 4.423, -3.02], [1.519, 4.423, -3.02], [-4.557, 4.423, -3.02], [-4.557, 10.231, -3.02], [-1.519, 7.234, -2.931], [-1.519, 1.426, -2.931], [-4.557, 7.234, -2.931], [-7.596, 7.234, -2.931], [0.0, 7.276, -1.897], [0.0, 1.469, -1.897], [-3.038, 7.276, -1.897], [-6.076, 7.276, -1.897], [-1.519, 4.288, -1.087], [1.519, 4.288, -1.087], [-4.557, 4.288, -1.087], [-4.557, 10.096, -1.087], [0.0, 3.079, -1.02], [-6.076, 8.886, -1.02], [-3.038, 3.079, -1.02], [-3.038, 8.886, -1.02], [0.0, 5.69, -0.913], [-6.076, 11.498, -0.913], [-3.038, 5.69, -0.913], [-6.076, 5.69, -0.913], [-1.519, 4.504, 0.913], [1.519, 4.504, 0.913], [-4.557, 4.504, 0.913], [-4.557, 10.312, 0.913], [-1.519, 7.116, 1.02], [-1.519, 1.308, 1.02], [-4.557, 7.116, 1.02], [-7.596, 7.116, 1.02], [0.0, 5.907, 1.087], [0.0, 0.099, 1.087], [-3.038, 5.907, 1.087], [-6.076, 5.907, 1.087], [-1.519, 2.918, 1.897], [1.519, 2.918, 1.897], [-4.557, 2.918, 1.897], [-4.557, 8.726, 1.897], [0.0, 2.961, 2.931], [-6.076, 8.769, 2.931], [-3.038, 2.961, 2.931], [-3.038, 8.769, 2.931], [0.0, 5.772, 3.02], [-6.076, 11.58, 3.02], [-3.038, 5.772, 3.02], [-6.076, 5.772, 3.02], [1.519, 5.814, 4.054], [-7.596, 5.814, 4.054], [-1.519, 5.814, 4.054], [-4.557, 5.814, 4.054], [0.0, 2.826, 4.864], [-6.076, 8.634, 4.864], [-3.038, 2.826, 4.864], [-3.038, 8.634, 4.864], [-7.596, 7.424, 4.931], [-4.557, 7.424, 4.931], [-1.519, 1.616, 4.931], [-1.519, 7.424, 4.931], [1.516, 4.227, 5.043], [-4.554, 10.034, 5.041], [-1.525, 4.225, 5.04], [-4.56, 4.222, 5.037], [-6.063, 8.854, 6.868], [-0.008, 3.049, 6.873], [-3.055, 3.038, 6.878], [-3.044, 8.842, 6.88], [-3.06, 5.656, 6.942], [-6.072, 5.648, 6.946], [-6.071, 11.46, 6.954], [-0.012, 5.659, 6.962], [-1.534, 4.455, 7.028], [1.518, 4.459, 7.033], [-4.565, 4.435, 7.039], [-4.554, 10.255, 7.048], [-6.055, 7.257, 7.812], [-0.026, 1.453, 7.83], [-3.041, 7.246, 7.846], [-0.021, 7.261, 7.864], [-7.584, 7.266, 8.821], [-1.534, 1.429, 8.88], [-4.558, 7.274, 8.899], [-1.545, 7.245, 8.907], [-1.56, 4.372, 8.952], [1.541, 4.357, 8.965], [-4.586, 4.343, 8.982], [-4.54, 10.151, 9.004], [-0.015, 4.375, 9.945], [-3.063, 4.321, 10.022], [-6.072, 10.228, 10.034], [-6.069, 4.34, 10.058], [-7.639, 7.384, 10.697], [-4.563, 7.258, 10.814], [-1.532, 1.566, 10.842], [-0.038, 2.777, 10.798], [-1.492, 7.201, 10.854], [-3.082, 2.696, 10.863], [-6.059, 8.611, 10.944], [0.025, 0.198, 10.987], [-6.09, 5.938, 11.026], [-3.008, 8.551, 11.053], [-0.02, 5.87, 11.034], [-3.066, 5.885, 11.031], [-7.576, 7.383, 12.59], [-4.577, 7.361, 12.771], [-1.592, 1.395, 12.812], [1.756, 4.551, 12.878], [-4.779, 4.4, 12.892], [-1.571, 7.02, 12.862], [-4.606, 10.088, 13.096], [-6.087, 5.783, 13.136], [0.064, 5.658, 13.358], [-6.292, 8.75, 13.419], [0.097, 0.351, 13.383], [-2.915, 8.616, 13.379], [-3.135, 5.536, 13.556], [-1.522, 3.319, 14.036], [-3.061, 7.211, 14.87], [-6.396, 6.588, 15.52], [0.332, 2.546, 15.482], [-4.78, 9.793, 15.772], [1.822, 5.29, 15.765], [-3.154, 4.023, 15.87], [-2.103, 1.861, 16.716], [-3.667, 6.97, 16.759], [-5.397, 4.283, 16.951], [-0.708, 4.947, 17.009], [-8.335, 6.248, 17.41], [-6.888, 8.833, 17.364], [-4.391, 9.559, 18.88], [1.552, 5.673, 18.96], [-1.305, 7.648, 18.699], [-5.911, 6.49, 18.746], [-0.192, 2.709, 18.868], [-3.097, 4.691, 18.651], [-3.775, 6.973, 20.514], [-6.884, 8.871, 20.613], [-0.92, 5.049, 20.558], [-5.133, 4.14, 20.502], [-8.203, 6.132, 20.521], [-2.301, 2.334, 20.596], [-4.365, 9.546, 22.287], [1.607, 5.759, 22.215], [-1.424, 7.64, 22.326], [-5.954, 6.435, 22.249], [-0.126, 2.732, 22.317], [-3.126, 4.651, 22.361], [-3.851, 6.976, 24.058], [-6.886, 8.882, 23.896], [-0.835, 5.077, 24.006], [-5.131, 4.071, 24.222], [-8.222, 6.217, 23.771], [-2.342, 2.308, 24.081]]}}], "notes_on_the_results": {"notes": ["in cell 1 one or more of the contact's atoms have at least four O neighbours, as in their oxide, which the mixed layer's thickness can miss; the barrier is that of this reacted interface", "at electron barriers under 0.31 eV the Fermi level is inside r²SCAN's own conduction band, whose electrons may hold the barrier up", "in its cell the two crystals have mixed, so the interface isn't abrupt: the barrier there is that of the mixed layer found, and not of the contact's own crystal and face, and the interface energy includes the heat of that reaction, as far as this thin cell and short search let it go", "the search could add or remove atoms at the chemical potentials given, as if from a reservoir, and the interface energy includes what that gained; had the two crystals been their only source, with pure elements left over, the same cells would give −1.47 J/m², or less if those elements reacted in turn", "the valence edge is the highest level on the k-mesh, without spin–orbit coupling, so the gap and the hole barrier may be a little over this method's converged values"]}, "run_times": ["structure search with the learned potential PET-MAD (236 atoms): 660 s on 16 vCPUs (Intel Xeon).", "r²SCAN relaxation (236 atoms): 351 s on 16 vCPUs (AMD EPYC).", "r²SCAN single point (236 atoms): 2,013 s on 60 vCPUs (Intel Xeon)."]}